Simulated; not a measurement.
{"material": "amorphous Ti₀.₈Hf₀.₂O₂ on InP", "family": "amorphous insulators on silicon, germanium and other cubic channels", "design": {"channel": "InP", "host": "Ti", "guest": "Hf", "share": 0.2, "nitrogen": 0}, "what": "one periodic stack of amorphous Ti₀.₈Hf₀.₂O₂ and InP(001), with two interfaces", "formula": "Hf10In48Ti40O112P40", "method": "A stack is periodic, with two abrupt interfaces on InP(001), and has no native oxide, interlayer, hydrogen or fixed charge. Both of the channel's faces end in In. The insulator has just enough extra anions to take the electrons of the faces' cut bonds. The insulator was melted and quenched between the faces by the learned potential PET-MAD, with every mass set to 25 u, under restraints that keep the channel whole, its back bonds free of anions, the anions apart and the film unpolarised. Then r²SCAN relaxed it for up to about eight steps at one k-point, with the channel's inner planes held, and lined up the two sides by the potentials at their atoms. The insulator's edges are medians over 6 cells of the glass alone, which PET-MAD quenched and r²SCAN relaxed. They are from PBE0 with 1/ε∞ of exact exchange, in one snapshot of PET-MAD's zero-point and 300 K vibrations. The channel's edges are HSE06's at r²SCAN's lattice, with the valence edge raised as spin–orbit coupling raises r²SCAN's. The code is our DFT code, but for the channel's lattice and spin–orbit shift and the glass's ε∞, which are VASP's.", "check_against_measurements": {"summary": "This method failed its check, against internal photoemission from one group on 12 channels and photoemission from seven groups on silicon. Between channels, a change in the insulator's conduction edge over the channel's valence edge was 0.68 eV off (root mean square), where 0.5 was allowed and predicting no change gives 0.70. A change of insulator was 0.69 eV off for electrons, against 0.64, and 0.87 for holes, against 0.92. Without silica, both were about twice as far off as predicting no change. Against internal photoemission, the conduction edges of insulators other than silica lay 0.5 eV too low on silicon, on average, and 0.5 eV too high on germanium. Barriers for holes were 0.7 eV too high on average, and Al₂O₃'s and HfO₂'s on silicon 0.9 to 2.3 eV too high. Nine of the alloy channels weren't compared, SiGe among them. The channel's gap, which the barrier for electrons subtracts, is unchecked, as are the density, the permittivity and the bonds.", "properties": {}}, "caveats": ["The potential feels no long-range field, and it sets where the ions near the interface end up, and so the interface's dipole. Melting eight pairs again in r²SCAN moved their mean barriers by up to 0.7 eV, and the standard errors leave that out.", "A stack has a gap if r²SCAN gives it over 0.3 eV at its one k-point. The others are averaged in, and the mean is unsound if they are the majority.", "By our own rule, a cell is partly crystallised if its cations' strongest Bragg peak is over half a perfect crystal's. Glassy ones have 0.15 to 0.4 of it, and some lie between.", "The hybrid's gaps of these glasses can miss those of real films by about 2 eV either way. Silica's is 9.9 eV against a measured 8.9 (Afanas'ev and Stesmans, 2000)."], "this_stack": {"electron_barrier_ev": 1.385, "hole_barrier_ev": 2.093, "r2scan_gap_at_one_k_point_ev": 1.819}, "mean_of_all_stacks": {"electron_barrier_ev": 1.375, "hole_barrier_ev": 2.102, "percent_with_a_gap": 100.0}, "partly_crystallised": false, "strongest_bragg_peak_of_the_cations": 0.142, "mean_atom_of_the_channel_faces": {"bonds_to_insulator_anions": 2.625, "bonds_to_insulator_cations": 0.438, "bonds_along_the_face": 0.0, "share_with_under_four_bonds": 0.0}, "largest_force_left_ev_angstrom": 0.157, "quench_ps": 13.8, "structure_from_learned_potential": {"lattice_angstrom": [[11.81, 0.0, 0.0], [0.0, 11.81, 0.0], [0.0, 0.0, 33.112]], "sites_fractional": [["In", 0.0135, 0.0165, 0.4475], ["In", 0.2389, 0.2565, 0.4463], ["In", 0.9746, 0.5047, 0.4464], ["In", 0.2546, 0.7598, 0.4567], ["In", 0.4893, 0.999, 0.4461], ["In", 0.7568, 0.2393, 0.4412], ["In", 0.4929, 0.4866, 0.444], ["In", 0.7691, 0.7884, 0.4403], ["P", 0.1242, 0.3928, 0.4035], ["P", 0.3645, 0.1263, 0.4028], ["P", 0.1314, 0.8764, 0.4047], ["P", 0.371, 0.6293, 0.4068], ["P", 0.6307, 0.375, 0.4016], ["P", 0.8856, 0.1239, 0.3968], ["P", 0.6177, 0.8823, 0.3998], ["P", 0.8685, 0.6359, 0.3993], ["In", 0.0059, 0.2589, 0.3572], ["In", 0.248, 0.9983, 0.3567], ["In", 0.0055, 0.7566, 0.3573], ["In", 0.2542, 0.5048, 0.3576], ["In", 0.4983, 0.2487, 0.3582], ["In", 0.7519, 0.0021, 0.356], ["In", 0.4974, 0.748, 0.3579], ["In", 0.7499, 0.5018, 0.3559], ["P", 0.125, 0.125, 0.3121], ["P", 0.375, 0.375, 0.3121], ["P", 0.125, 0.625, 0.3121], ["P", 0.375, 0.875, 0.3121], ["P", 0.625, 0.125, 0.3121], ["P", 0.875, 0.375, 0.3121], ["P", 0.625, 0.625, 0.3121], ["P", 0.875, 0.875, 0.3121], ["In", 0.0, 0.0, 0.2675], ["In", 0.25, 0.25, 0.2675], ["In", 0.0, 0.5, 0.2675], ["In", 0.25, 0.75, 0.2675], ["In", 0.5, 0.0, 0.2675], ["In", 0.75, 0.25, 0.2675], ["In", 0.5, 0.5, 0.2675], ["In", 0.75, 0.75, 0.2675], ["P", 0.125, 0.375, 0.2229], ["P", 0.375, 0.125, 0.2229], ["P", 0.125, 0.875, 0.2229], ["P", 0.375, 0.625, 0.2229], ["P", 0.625, 0.375, 0.2229], ["P", 0.875, 0.125, 0.2229], ["P", 0.625, 0.875, 0.2229], ["P", 0.875, 0.625, 0.2229], ["In", 0.0, 0.25, 0.1783], ["In", 0.25, 0.0, 0.1783], ["In", 0.0, 0.75, 0.1783], ["In", 0.25, 0.5, 0.1783], ["In", 0.5, 0.25, 0.1783], ["In", 0.75, 0.0, 0.1783], ["In", 0.5, 0.75, 0.1783], ["In", 0.75, 0.5, 0.1783], ["P", 0.125, 0.125, 0.1337], ["P", 0.375, 0.375, 0.1337], ["P", 0.125, 0.625, 0.1337], ["P", 0.375, 0.875, 0.1337], ["P", 0.625, 0.125, 0.1337], ["P", 0.875, 0.375, 0.1337], ["P", 0.625, 0.625, 0.1337], ["P", 0.875, 0.875, 0.1337], ["In", 0.0107, 0.9874, 0.0883], ["In", 0.2606, 0.2396, 0.0904], ["In", 0.0, 0.499, 0.0895], ["In", 0.2584, 0.7422, 0.0853], ["In", 0.5018, 0.996, 0.0878], ["In", 0.757, 0.244, 0.0889], ["In", 0.5141, 0.4873, 0.0895], ["In", 0.7587, 0.7431, 0.0899], ["P", 0.1283, 0.3642, 0.0489], ["P", 0.3716, 0.1161, 0.0409], ["P", 0.1252, 0.8589, 0.0389], ["P", 0.3908, 0.6032, 0.0438], ["P", 0.648, 0.3768, 0.042], ["P", 0.8749, 0.1066, 0.046], ["P", 0.6368, 0.8697, 0.0462], ["P", 0.8866, 0.6258, 0.0437], ["In", 0.0151, 0.2268, 0.0087], ["In", 0.2221, 0.0019, 0.9926], ["In", 0.0147, 0.7145, 0.9853], ["In", 0.2554, 0.4713, 0.0025], ["In", 0.5279, 0.2289, 0.0061], ["In", 0.7878, 0.9536, 0.9969], ["In", 0.5356, 0.722, 0.004], ["In", 0.7583, 0.524, 0.9918], ["O", 0.3416, 0.608, 0.604], ["O", 0.1215, 0.7847, 0.9375], ["O", 0.208, 0.4967, 0.6714], ["Ti", 0.8507, 0.9278, 0.5171], ["O", 0.7431, 0.5746, 0.5159], ["Ti", 0.9477, 0.267, 0.5028], ["O", 0.6042, 0.5787, 0.8195], ["O", 0.5228, 0.9862, 0.5125], ["O", 0.1652, 0.2036, 0.8018], ["Hf", 0.983, 0.135, 0.9195], ["Ti", 0.3041, 0.6189, 0.6576], ["O", 0.2833, 0.2204, 0.5096], ["O", 0.7693, 0.4162, 0.9345], ["Hf", 0.4357, 0.8316, 0.5288], ["O", 0.9357, 0.8158, 0.5473], ["Ti", 0.8599, 0.9594, 0.8456], ["O", 0.9793, 0.298, 0.9519], ["O", 0.2463, 0.1024, 0.7294], ["O", 0.9379, 0.1695, 0.6264], ["O", 0.0707, 0.3853, 0.6137], ["O", 0.5287, 0.2294, 0.5321], ["O", 0.5774, 0.5694, 0.7358], ["O", 0.9344, 0.8689, 0.804], ["O", 0.9253, 0.3394, 0.6824], ["O", 0.7017, 0.2021, 0.6357], ["O", 0.8592, 0.8112, 0.9669], ["O", 0.1412, 0.1736, 0.899], ["O", 0.639, 0.7658, 0.6813], ["O", 0.3246, 0.6906, 0.5192], ["Ti", 0.6852, 0.3511, 0.8917], ["Ti", 0.233, 0.5917, 0.8347], ["O", 0.7797, 0.4652, 0.7487], ["O", 0.0812, 0.1781, 0.4766], ["Ti", 0.8247, 0.2909, 0.6392], ["O", 0.7195, 0.2014, 0.7574], ["Ti", 0.8025, 0.7872, 0.7751], ["Ti", 0.0825, 0.2342, 0.6076], ["O", 0.0114, 0.7768, 0.6549], ["O", 0.4017, 0.1431, 0.7932], ["O", 0.5879, 0.0263, 0.7586], ["O", 0.0512, 0.67, 0.8318], ["O", 0.0016, 0.0006, 0.5149], ["Ti", 0.7456, 0.0553, 0.7692], ["O", 0.9778, 0.4089, 0.5252], ["O", 0.7707, 0.7868, 0.5035], ["Ti", 0.1107, 0.3424, 0.7882], ["O", 0.4595, 0.8205, 0.7481], ["O", 0.9613, 0.3288, 0.799], ["O", 0.5682, 0.7542, 0.8948], ["O", 0.6275, 0.1228, 0.4623], ["O", 0.9426, 0.4915, 0.8755], ["O", 0.4329, 0.1139, 0.6166], ["O", 0.553, 0.4301, 0.8869], ["Ti", 0.972, 0.6959, 0.6985], ["O", 0.742, 0.0174, 0.5384], ["Ti", 0.8766, 0.6212, 0.8554], ["Hf", 0.3085, 0.8722, 0.8364], ["O", 0.3796, 0.5743, 0.8452], ["Ti", 0.9445, 0.0124, 0.64], ["Ti", 0.3189, 0.0322, 0.5964], ["O", 0.53, 0.0316, 0.8956], ["O", 0.8486, 0.7625, 0.7217], ["O", 0.1871, 0.6178, 0.9789], ["O", 0.2547, 0.7281, 0.806], ["Ti", 0.0012, 0.4775, 0.5721], ["O", 0.5089, 0.3358, 0.9575], ["O", 0.5079, 0.2081, 0.7047], ["O", 0.6533, 0.7653, 0.762], ["O", 0.9675, 0.0132, 0.8778], ["Ti", 0.6375, 0.4914, 0.7759], ["O", 0.7971, 0.9754, 0.7269], ["Ti", 0.8555, 0.2593, 0.8294], ["Hf", 0.0909, 0.8003, 0.7932], ["O", 0.0761, 0.0923, 0.9727], ["O", 0.1818, 0.4594, 0.8129], ["O", 0.3918, 0.9065, 0.58], ["O", 0.4079, 0.79, 0.9658], ["O", 0.4033, 0.5584, 0.9251], ["O", 0.0332, 0.2132, 0.5528], ["Ti", 0.4115, 0.3827, 0.9224], ["O", 0.0405, 0.0156, 0.6848], ["O", 0.8397, 0.101, 0.8167], ["Ti", 0.8432, 0.4696, 0.7008], ["O", 0.3876, 0.8664, 0.471], ["O", 0.737, 0.4171, 0.6604], ["O", 0.7423, 0.6249, 0.8838], ["Ti", 0.2788, 0.5796, 0.5561], ["O", 0.7257, 0.9166, 0.8041], ["Ti", 0.5602, 0.8881, 0.7813], ["Ti", 0.0893, 0.8769, 0.5417], ["O", 0.5475, 0.3698, 0.7775], ["O", 0.9639, 0.6251, 0.4919], ["O", 0.3338, 0.4357, 0.5459], ["Ti", 0.676, 0.0673, 0.9285], ["Ti", 0.7783, 0.528, 0.6186], ["O", 0.7594, 0.9163, 0.8845], ["Hf", 0.5469, 0.21, 0.7633], ["Ti", 0.1746, 0.0878, 0.6826], ["Hf", 0.5324, 0.5957, 0.8715], ["O", 0.3183, 0.0211, 0.9402], ["O", 0.396, 0.2311, 0.8867], ["O", 0.6216, 0.106, 0.9762], ["O", 0.0678, 0.7386, 0.7388], ["Hf", 0.7461, 0.7718, 0.9202], ["O", 0.5538, 0.7168, 0.5341], ["O", 0.8383, 0.5996, 0.6638], ["O", 0.4713, 0.9231, 0.8263], ["O", 0.6645, 0.656, 0.9665], ["O", 0.8091, 0.2105, 0.5042], ["O", 0.1424, 0.2274, 0.6625], ["O", 0.8517, 0.3913, 0.598], ["Hf", 0.2884, 0.6826, 0.9364], ["O", 0.2842, 0.3733, 0.9512], ["O", 0.0394, 0.9641, 0.6033], ["O", 0.1331, 0.8098, 0.4982], ["O", 0.1266, 0.5588, 0.5612], ["O", 0.2172, 0.9979, 0.5427], ["O", 0.304, 0.0441, 0.8538], ["O", 0.8293, 0.0676, 0.945], ["O", 0.6396, 0.8979, 0.9487], ["Ti", 0.4158, 0.3324, 0.5173], ["O", 0.3875, 0.354, 0.4626], ["Hf", 0.559, 0.1353, 0.6562], ["O", 0.9165, 0.7462, 0.8888], ["Ti", 0.1399, 0.8415, 0.6328], ["O", 0.6477, 0.5545, 0.5927], ["Ti", 0.9253, 0.4296, 0.926], ["O", 0.9993, 0.5306, 0.7045], ["O", 0.2331, 0.7521, 0.662], ["Ti", 0.6224, 0.106, 0.5167], ["O", 0.6107, 0.9883, 0.6726], ["O", 0.9074, 0.3456, 0.4548], ["O", 0.1377, 0.8628, 0.8561], ["O", 0.8576, 0.9344, 0.4601], ["O", 0.6735, 0.2052, 0.9021], ["O", 0.8916, 0.5939, 0.5795], ["O", 0.8304, 0.6607, 0.8038], ["O", 0.5915, 0.1625, 0.8259], ["O", 0.3451, 0.8067, 0.8909], ["O", 0.9077, 0.25, 0.8797], ["Ti", 0.8668, 0.6736, 0.5274], ["Ti", 0.1627, 0.1384, 0.5308], ["O", 0.7415, 0.3621, 0.8401], ["O", 0.9403, 0.5481, 0.9589], ["O", 0.5275, 0.4699, 0.5071], ["Hf", 0.4817, 0.8809, 0.9201], ["Ti", 0.0923, 0.4073, 0.6854], ["Ti", 0.474, 0.1125, 0.8497], ["Ti", 0.2564, 0.0933, 0.7843], ["Ti", 0.6089, 0.5747, 0.5387], ["Ti", 0.7253, 0.8935, 0.6842], ["O", 0.1307, 0.3547, 0.734], ["O", 0.1633, 0.7921, 0.5832], ["O", 0.4263, 0.643, 0.686], ["O", 0.2164, 0.1714, 0.5863], ["Ti", 0.2796, 0.1259, 0.9008], ["O", 0.2101, 0.9412, 0.7883], ["O", 0.239, 0.9878, 0.6429], ["O", 0.8186, 0.9264, 0.6422], ["Ti", 0.077, 0.7529, 0.8856], ["Ti", 0.5383, 0.7085, 0.7176], ["O", 0.1902, 0.6303, 0.8881]]}, "structure_after_r2scan": {"lattice_angstrom": [[11.81, 0.0, 0.0], [0.0, 11.81, 0.0], [0.0, 0.0, 33.112]], "sites_fractional": [["In", 0.0091, 0.0184, 0.447], ["In", 0.2361, 0.2574, 0.446], ["In", 0.9701, 0.5033, 0.4498], ["In", 0.2485, 0.763, 0.4558], ["In", 0.4858, 0.999, 0.4455], ["In", 0.7503, 0.2371, 0.4397], ["In", 0.488, 0.485, 0.4412], ["In", 0.7671, 0.7877, 0.4397], ["P", 0.1212, 0.3959, 0.4045], ["P", 0.3611, 0.1266, 0.4029], ["P", 0.1265, 0.8776, 0.4044], ["P", 0.3674, 0.6315, 0.4066], ["P", 0.6273, 0.3743, 0.4002], ["P", 0.8828, 0.1242, 0.3961], ["P", 0.6145, 0.882, 0.3999], ["P", 0.8668, 0.6331, 0.4002], ["In", 0.0058, 0.2601, 0.3577], ["In", 0.2468, 0.997, 0.3566], ["In", 0.0027, 0.7536, 0.3575], ["In", 0.2526, 0.5038, 0.3577], ["In", 0.4958, 0.2468, 0.3577], ["In", 0.7505, 0.0001, 0.3558], ["In", 0.4962, 0.7471, 0.3575], ["In", 0.7499, 0.5014, 0.3557], ["P", 0.125, 0.125, 0.3121], ["P", 0.375, 0.375, 0.3121], ["P", 0.125, 0.625, 0.3121], ["P", 0.375, 0.875, 0.3121], ["P", 0.625, 0.125, 0.3121], ["P", 0.875, 0.375, 0.3121], ["P", 0.625, 0.625, 0.3121], ["P", 0.875, 0.875, 0.3121], ["In", 0.0, 0.0, 0.2675], ["In", 0.25, 0.25, 0.2675], ["In", 0.0, 0.5, 0.2675], ["In", 0.25, 0.75, 0.2675], ["In", 0.5, 0.0, 0.2675], ["In", 0.75, 0.25, 0.2675], ["In", 0.5, 0.5, 0.2675], ["In", 0.75, 0.75, 0.2675], ["P", 0.125, 0.375, 0.2229], ["P", 0.375, 0.125, 0.2229], ["P", 0.125, 0.875, 0.2229], ["P", 0.375, 0.625, 0.2229], ["P", 0.625, 0.375, 0.2229], ["P", 0.875, 0.125, 0.2229], ["P", 0.625, 0.875, 0.2229], ["P", 0.875, 0.625, 0.2229], ["In", 0.0, 0.25, 0.1783], ["In", 0.25, 0.0, 0.1783], ["In", 0.0, 0.75, 0.1783], ["In", 0.25, 0.5, 0.1783], ["In", 0.5, 0.25, 0.1783], ["In", 0.75, 0.0, 0.1783], ["In", 0.5, 0.75, 0.1783], ["In", 0.75, 0.5, 0.1783], ["P", 0.125, 0.125, 0.1337], ["P", 0.375, 0.375, 0.1337], ["P", 0.125, 0.625, 0.1337], ["P", 0.375, 0.875, 0.1337], ["P", 0.625, 0.125, 0.1337], ["P", 0.875, 0.375, 0.1337], ["P", 0.625, 0.625, 0.1337], ["P", 0.875, 0.875, 0.1337], ["In", 0.0071, 0.9908, 0.0881], ["In", 0.2577, 0.2431, 0.0898], ["In", 0.997, 0.5019, 0.0898], ["In", 0.2536, 0.7467, 0.0859], ["In", 0.4973, 0.0011, 0.0874], ["In", 0.7521, 0.248, 0.0888], ["In", 0.5111, 0.4895, 0.0897], ["In", 0.7527, 0.7487, 0.0899], ["P", 0.1243, 0.3686, 0.0491], ["P", 0.3706, 0.123, 0.0391], ["P", 0.1198, 0.8614, 0.0388], ["P", 0.3859, 0.6083, 0.0453], ["P", 0.6414, 0.3796, 0.0406], ["P", 0.8685, 0.1094, 0.0463], ["P", 0.6286, 0.8729, 0.0459], ["P", 0.8791, 0.6281, 0.0446], ["In", 0.008, 0.232, 0.0098], ["In", 0.2173, 0.01, 0.995], ["In", 0.9997, 0.7186, 0.987], ["In", 0.254, 0.4788, 0.0041], ["In", 0.524, 0.2365, 0.0008], ["In", 0.7748, 0.9621, 0.9974], ["In", 0.5253, 0.7265, 0.0037], ["In", 0.7509, 0.5296, 0.9926], ["O", 0.3138, 0.6183, 0.6043], ["O", 0.1035, 0.7862, 0.9388], ["O", 0.2093, 0.4884, 0.6742], ["Ti", 0.8434, 0.9324, 0.5162], ["O", 0.7434, 0.5807, 0.5095], ["Ti", 0.943, 0.2684, 0.4993], ["O", 0.5881, 0.5982, 0.8102], ["O", 0.5142, 0.9898, 0.5131], ["O", 0.1487, 0.2145, 0.8035], ["Hf", 0.9735, 0.1374, 0.9213], ["Ti", 0.2708, 0.6236, 0.6567], ["O", 0.2788, 0.2291, 0.5116], ["O", 0.7549, 0.4194, 0.9365], ["Hf", 0.4279, 0.8349, 0.5281], ["O", 0.93, 0.8226, 0.5467], ["Ti", 0.8397, 0.9691, 0.845], ["O", 0.9676, 0.3008, 0.9531], ["O", 0.2333, 0.1141, 0.7316], ["O", 0.9288, 0.1784, 0.6287], ["O", 0.0617, 0.3952, 0.6127], ["O", 0.526, 0.2343, 0.5317], ["O", 0.5317, 0.584, 0.7251], ["O", 0.917, 0.8836, 0.8023], ["O", 0.9142, 0.3628, 0.6805], ["O", 0.6871, 0.2165, 0.6377], ["O", 0.8423, 0.8161, 0.9674], ["O", 0.1345, 0.1691, 0.9002], ["O", 0.6235, 0.7812, 0.6732], ["O", 0.318, 0.6933, 0.5191], ["Ti", 0.6549, 0.3546, 0.8996], ["Ti", 0.2246, 0.5986, 0.8363], ["O", 0.7576, 0.5047, 0.7394], ["O", 0.0793, 0.1813, 0.4769], ["Ti", 0.8146, 0.301, 0.6387], ["O", 0.7, 0.1987, 0.7511], ["Ti", 0.7873, 0.7926, 0.7713], ["Ti", 0.0672, 0.2425, 0.6086], ["O", 0.9817, 0.8462, 0.6599], ["O", 0.3881, 0.1577, 0.7949], ["O", 0.5677, 0.0378, 0.7661], ["O", 0.025, 0.6828, 0.833], ["O", 0.9928, 0.0086, 0.5145], ["Ti", 0.7259, 0.0584, 0.7685], ["O", 0.9706, 0.4207, 0.5164], ["O", 0.7647, 0.7928, 0.5031], ["Ti", 0.0864, 0.352, 0.7914], ["O", 0.4509, 0.8449, 0.7388], ["O", 0.9369, 0.3353, 0.8026], ["O", 0.5481, 0.7601, 0.8956], ["O", 0.622, 0.1217, 0.4621], ["O", 0.9261, 0.5013, 0.8758], ["O", 0.4163, 0.1218, 0.6155], ["O", 0.5331, 0.449, 0.8849], ["Ti", 0.991, 0.7229, 0.6981], ["O", 0.734, 0.0207, 0.538], ["Ti", 0.8611, 0.6289, 0.8545], ["Hf", 0.2941, 0.8777, 0.8386], ["O", 0.37, 0.5873, 0.8475], ["Ti", 0.9355, 0.0126, 0.643], ["Ti", 0.3056, 0.0328, 0.5967], ["O", 0.5156, 0.0378, 0.8909], ["O", 0.8562, 0.7474, 0.7225], ["O", 0.1724, 0.6188, 0.9802], ["O", 0.2342, 0.7361, 0.8084], ["Ti", 0.9959, 0.4729, 0.5669], ["O", 0.5317, 0.3379, 0.9479], ["O", 0.4825, 0.2195, 0.7043], ["O", 0.6395, 0.7668, 0.7547], ["O", 0.9484, 0.0235, 0.8762], ["Ti", 0.6134, 0.5192, 0.7636], ["O", 0.7724, 0.9618, 0.7276], ["Ti", 0.8346, 0.2678, 0.8359], ["Hf", 0.0733, 0.8164, 0.7967], ["O", 0.07, 0.0964, 0.9738], ["O", 0.1631, 0.4671, 0.8154], ["O", 0.3805, 0.9093, 0.5799], ["O", 0.3943, 0.7932, 0.9666], ["O", 0.3715, 0.5522, 0.9322], ["O", 0.0275, 0.2349, 0.5521], ["Ti", 0.405, 0.3936, 0.9244], ["O", 0.0291, 0.0483, 0.6883], ["O", 0.8081, 0.1104, 0.8177], ["Ti", 0.835, 0.503, 0.6934], ["O", 0.3798, 0.871, 0.4709], ["O", 0.7287, 0.4321, 0.6557], ["O", 0.7194, 0.6338, 0.8807], ["Ti", 0.2729, 0.5798, 0.5543], ["O", 0.7077, 0.9143, 0.8028], ["Ti", 0.5469, 0.8847, 0.7791], ["Ti", 0.0817, 0.8888, 0.5407], ["O", 0.545, 0.3857, 0.7699], ["O", 0.9659, 0.6429, 0.489], ["O", 0.339, 0.4403, 0.5473], ["Ti", 0.6704, 0.0654, 0.9256], ["Ti", 0.7703, 0.5303, 0.6113], ["O", 0.7418, 0.9276, 0.8854], ["Hf", 0.5322, 0.2226, 0.762], ["Ti", 0.1663, 0.1044, 0.6836], ["Hf", 0.5369, 0.6091, 0.8647], ["O", 0.3153, 0.0248, 0.9414], ["O", 0.3816, 0.2459, 0.8881], ["O", 0.6137, 0.1061, 0.9736], ["O", 0.0741, 0.7648, 0.7399], ["Hf", 0.7277, 0.776, 0.9211], ["O", 0.5493, 0.7235, 0.5294], ["O", 0.8246, 0.6155, 0.6527], ["O", 0.4554, 0.8758, 0.8227], ["O", 0.6542, 0.6592, 0.9661], ["O", 0.8068, 0.2095, 0.5024], ["O", 0.1329, 0.2456, 0.664], ["O", 0.8435, 0.3893, 0.5937], ["Hf", 0.2708, 0.6889, 0.9379], ["O", 0.3071, 0.3536, 0.9628], ["O", 0.0297, 0.9815, 0.6031], ["O", 0.1314, 0.8201, 0.4987], ["O", 0.1218, 0.5532, 0.5551], ["O", 0.2098, 0.0083, 0.5429], ["O", 0.304, 0.051, 0.8543], ["O", 0.8223, 0.0691, 0.9453], ["O", 0.6225, 0.9016, 0.9483], ["Ti", 0.4158, 0.337, 0.5166], ["O", 0.3834, 0.3545, 0.4623], ["Hf", 0.5391, 0.1554, 0.6553], ["O", 0.895, 0.75, 0.8904], ["Ti", 0.1222, 0.8584, 0.6329], ["O", 0.6386, 0.5586, 0.5858], ["Ti", 0.9109, 0.4307, 0.9256], ["O", 0.9957, 0.5551, 0.6974], ["O", 0.1529, 0.7249, 0.6621], ["Ti", 0.6155, 0.1067, 0.5164], ["O", 0.5831, 0.009, 0.6746], ["O", 0.9008, 0.3419, 0.451], ["O", 0.1177, 0.8695, 0.8583], ["O", 0.8542, 0.9352, 0.4594], ["O", 0.6715, 0.2022, 0.8999], ["O", 0.8916, 0.591, 0.5738], ["O", 0.8134, 0.6738, 0.8034], ["O", 0.5737, 0.2038, 0.8266], ["O", 0.3241, 0.818, 0.8937], ["O", 0.9077, 0.2573, 0.8822], ["Ti", 0.8661, 0.681, 0.5247], ["Ti", 0.1581, 0.1511, 0.5321], ["O", 0.7296, 0.3721, 0.8508], ["O", 0.9262, 0.5482, 0.9584], ["O", 0.5262, 0.4723, 0.5039], ["Hf", 0.4643, 0.8904, 0.921], ["Ti", 0.08, 0.4134, 0.6861], ["Ti", 0.4626, 0.1439, 0.8514], ["Ti", 0.2421, 0.1052, 0.7866], ["Ti", 0.608, 0.5816, 0.5322], ["Ti", 0.6987, 0.9137, 0.6796], ["O", 0.1012, 0.3686, 0.737], ["O", 0.1487, 0.8058, 0.5844], ["O", 0.3862, 0.6911, 0.6798], ["O", 0.1996, 0.1725, 0.5892], ["Ti", 0.2737, 0.1283, 0.9024], ["O", 0.1932, 0.9547, 0.7922], ["O", 0.2267, 0.9881, 0.6451], ["O", 0.7916, 0.961, 0.6394], ["Ti", 0.057, 0.7573, 0.8868], ["Ti", 0.5154, 0.7304, 0.7086], ["O", 0.174, 0.6378, 0.8881]]}, "definitions": "The barrier for holes is the channel's valence edge less the insulator's, and that for electrons is the insulator's conduction edge less the channel's. By our own rule, the glass's valence edge passes over one filled level for every 20 anions, which in oxides usually puts it 0.2 to 0.7 eV under the highest, and with nitrogen can put it further. Its conduction edge passes over up to as many empty levels that are spread over fewer than ten atoms.", "run_times": ["r²SCAN and HSE06 on the channel's crystal in our DFT code (8 atoms): 28 s on 16 vCPUs (AMD EPYC).", "melt, quench and vibrations of the glass with PET-MAD, 6 runs (105 atoms): 1,801 to 2,863 s each on 4 vCPUs (AMD EPYC).", "r²SCAN relaxation of the glass in our DFT code, 6 runs (105 atoms): 238 to 705 s each on 16 vCPUs (AMD EPYC, Intel Xeon).", "levels of the glass in our DFT code, once with HSE06 and twice with dielectric-dependent PBE0, 6 runs (105 atoms): 349 to 1,155 s each on 16 vCPUs (AMD EPYC, Intel Xeon).", "melt and quench of the insulator on the channel with PET-MAD, 10 runs (250 atoms): 639 to 1,597 s each on 16 vCPUs (AMD EPYC, Intel Xeon).", "r²SCAN relaxation of the stack in our DFT code, 10 runs (250 atoms): 276 to 652 s each on 16 vCPUs (AMD EPYC, Intel Xeon)."]}